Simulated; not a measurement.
{"material": "amorphous SiO₂/largely crystalline HfO₂ with an oxide layer of 50% In and 50% Sc", "family": "dipole layers between amorphous silica and largely crystalline hafnia", "design": {"dopant": "In", "codopant": "Sc", "share": 50}, "added_cations_1e14_per_cm2": {"In": 3.63, "Sc": 3.63}, "method": "Learned potentials made this structure. NEP89 quenched the two films, and PET-MAD relaxed them, and then, with every mass set to 25 u, melted the middle of the stack at 5000 K, held it at 3200 K for 4.5 ps, cooled it to 1400 K in 9 ps and then to 100 K, and relaxed it. r²SCAN at 500 eV (PAW, Γ point, dipole correction) then relaxed it for up to 12 steps, towards 0.12 eV/Å. Atoms tagged 0 stayed where the potentials put them, and those tagged 2 moved as one body. The undoped stacks' and crystalline oxides' values were calculated beforehand in the DFT code, with the same PAW files. A threshold shift is the vacuum step of a blank, which is the same stack with a layer of HfO₂, less this stack's.", "check_against_measurements": "This method missed its check: for six elements, differences between mean shifts were 0.32 V off, where 0.25 was allowed and predicting no change gives 0.44. That supports a large change's direction, and not its size. The other quantities are unchecked. No measured shift was compared for In. Measured with Sc alone, in other stacks: −0.05 V for a whole film of its oxide, with fixed charge taken out (Adachi et al., ECS Transactions 11(4), 157, 2007).", "limits": "There is no silicon channel, gate metal or fixed charge, and the layer was put at the interface by hand. The potentials have no explicit long-range electrostatics. PET-MAD's energies favour large dipoles more than r²SCAN's do, so it probably exaggerates differences between layers. The slab's free faces can set its gap. The melt's height is fixed by an assumed volume for each oxide, which the added thickness mostly repeats.", "note": "This is one small glass. Its step scatters from glass to glass by 0.6 to 1.2 V, depending on the layer, so only the mean of many is a prediction. A state's shares are as the DFT code divides it among the atoms, and another division would give other shares.", "zero_of_the_shifts": "The blank only adds HfO₂ to HfO₂, which should shift nothing, yet its vacuum step lies 0.26 ± 0.05 V from that of the stack with no layer, for an unknown cause. So the zero of these shifts is unsure by about that much, and those from the blank were mostly more negative than the measured ones. This layer's mean shift is negative from the blank and positive from the stack with no layer, so the calculation doesn't show which way it moves a threshold.", "threshold_shift_of_all_cells_V": {"mean": -0.08, "standard_error": 0.066, "cells": 127, "mean_from_the_stack_with_no_layer": 0.192}, "r2SCAN": {"vacuum_step_hafnia_less_silica_eV": -2.717, "slab_gap_eV": 2.766, "highest_filled_state_shares": {"O": 0.96, "Si": 0.03, "Hf": 0.0, "Sc": 0.01, "In": 0.0}, "lowest_empty_state_shares": {"O": 0.53, "Si": 0.02, "Hf": 0.04, "Sc": 0.04, "In": 0.37}, "threshold_shift_V": 1.09, "largest_force_left_eV_per_angstrom": 0.108, "dopants": {"In": {"effective_coordination_number": 4.87, "oxygen_bond_angstrom": 2.132, "share_of_its_oxygens_on_Si": 0.5, "share_of_its_oxygens_on_Hf": 0.61}, "Sc": {"effective_coordination_number": 4.12, "oxygen_bond_angstrom": 2.024, "share_of_its_oxygens_on_Si": 0.65, "share_of_its_oxygens_on_Hf": 0.35}}, "Si_O_Si_bridges": 39, "oxygens_on_one_Si": 18, "O_O_bonds": 0}, "structure_from_the_learned_potentials": {"cell_angstrom": [10.5, 10.5, 29.0], "elements": "O O O Si O Si Si Si O O O O O O Si O Si Si O O O O O O Si O Si O O Si Si Si O Si O O O Si Si O O O O O O O O Si O O O Si O Si O O O O O O Si O Si O Si O Si O Si O Si O O O O O O O Hf O O O O O O Hf Hf Hf O Hf O Hf O O Hf O O O O O O O O O O Hf O O Hf O O O O Hf O Hf Hf O O O O Hf O Hf O O Hf O O O Hf Hf O O Hf Hf Hf Hf O Hf Hf O O Hf O Sc O Sc Sc In O O O O O O Sc O In In O O O In", "tags": "10100011111111100111100011000101010111110011101110101110000000100111000011211211212212221111122212121121122211221111222221211221111121222221222111111111111111111111", "positions_angstrom": [[4.801, 7.701, 11.278], [4.009, 0.845, 5.825], [3.945, 0.977, 16.067], [4.506, 9.771, 5.94], [3.148, 3.468, 6.292], [2.521, 4.906, 6.889], [3.444, 4.982, 9.902], [9.321, 2.931, 9.291], [7.468, 0.99, 12.252], [5.187, 4.826, 13.891], [6.201, 2.284, 14.768], [9.489, 2.46, 14.971], [2.698, 5.999, 11.011], [9.372, 6.887, 12.228], [7.119, 2.365, 11.446], [4.399, 2.02, 8.185], [7.486, 9.611, 6.131], [4.897, 1.18, 9.563], [7.333, 4.379, 15.337], [3.588, 0.684, 10.381], [7.527, 8.868, 12.042], [7.993, 0.663, 5.99], [10.472, 0.589, 6.374], [8.596, 8.468, 5.717], [7.813, 10.11, 13.026], [7.258, 6.631, 10.773], [9.773, 7.464, 6.273], [3.448, 8.718, 5.228], [9.188, 4.302, 8.402], [2.956, 0.613, 11.892], [3.411, 1.947, 6.887], [4.462, 5.559, 15.156], [0.634, 7.739, 5.383], [1.428, 2.996, 10.958], [2.069, 1.305, 7.546], [2.523, 9.603, 12.205], [0.848, 4.102, 11.949], [8.356, 7.709, 11.276], [10.341, 3.81, 14.959], [8.345, 2.895, 10.558], [2.666, 6.396, 6.18], [0.243, 10.16, 8.77], [9.22, 8.434, 10.136], [2.844, 3.52, 10.28], [1.713, 1.652, 11.815], [9.349, 5.873, 6.2], [5.77, 10.272, 9.517], [9.638, 6.45, 13.745], [1.372, 8.05, 9.816], [8.902, 1.745, 8.268], [5.826, 2.165, 10.482], [9.834, 4.478, 6.914], [5.03, 5.243, 10.206], [6.427, 3.779, 14.093], [0.347, 2.731, 9.78], [1.863, 9.152, 7.069], [10.144, 7.732, 7.85], [6.03, 9.548, 5.358], [9.42, 3.087, 6.108], [0.948, 4.583, 7.062], [9.185, 1.55, 6.668], [3.348, 5.159, 8.246], [5.689, 6.731, 10.374], [7.209, 9.273, 7.694], [2.166, 7.961, 5.954], [6.927, 3.516, 12.589], [0.024, 8.583, 9.178], [3.0, 6.037, 14.664], [1.078, 0.036, 7.43], [4.611, 9.432, 7.537], [5.838, 8.989, 8.492], [5.655, 7.423, 8.88], [0.598, 2.546, 18.128], [2.929, 0.657, 19.4], [1.661, 4.323, 23.719], [5.831, 4.293, 20.09], [3.346, 5.938, 18.051], [4.1, 0.814, 23.769], [9.803, 0.963, 18.351], [8.349, 4.302, 19.864], [1.696, 2.576, 21.762], [1.471, 3.577, 14.689], [1.66, 0.823, 23.715], [6.913, 7.817, 23.72], [0.523, 0.926, 20.157], [5.538, 4.317, 22.246], [0.29, 4.319, 22.244], [8.206, 6.066, 23.344], [0.614, 4.384, 20.009], [7.172, 2.57, 19.627], [8.218, 0.651, 19.507], [2.026, 6.122, 19.637], [5.912, 2.62, 18.038], [4.103, 4.316, 23.77], [5.538, 0.815, 22.247], [9.351, 0.818, 23.772], [7.927, 8.311, 17.138], [1.698, 9.567, 21.761], [0.549, 7.754, 20.113], [9.354, 4.318, 23.769], [0.233, 9.649, 18.356], [3.05, 8.039, 19.419], [9.669, 2.57, 21.954], [5.456, 9.506, 18.079], [8.303, 7.95, 19.729], [8.204, 9.565, 23.345], [9.674, 9.571, 21.956], [4.421, 2.565, 21.956], [6.852, 9.474, 19.627], [3.13, 4.308, 19.933], [6.948, 6.068, 21.76], [9.672, 6.068, 21.95], [5.285, 6.806, 15.806], [4.563, 4.324, 18.425], [5.786, 7.752, 20.097], [9.875, 4.348, 18.356], [8.203, 2.568, 23.346], [4.423, 9.564, 21.953], [6.949, 9.562, 21.763], [6.912, 4.32, 23.716], [1.662, 7.816, 23.713], [4.419, 7.703, 17.823], [1.699, 6.064, 21.757], [9.766, 7.768, 18.278], [0.73, 6.268, 18.05], [4.423, 6.065, 21.953], [0.287, 0.821, 22.246], [5.789, 0.825, 20.101], [2.984, 8.224, 16.629], [5.96, 5.988, 18.093], [1.74, 9.561, 19.718], [1.959, 2.568, 19.639], [9.354, 7.816, 23.766], [8.571, 2.73, 17.947], [0.29, 7.817, 22.241], [5.541, 7.815, 22.246], [2.954, 6.065, 23.342], [2.953, 2.567, 23.345], [4.103, 7.815, 23.77], [7.233, 6.086, 19.683], [2.954, 9.564, 23.344], [6.946, 2.566, 21.763], [6.91, 0.816, 23.716], [8.864, 9.202, 15.537], [8.821, 0.432, 16.625], [7.917, 2.294, 16.036], [3.221, 2.771, 17.981], [5.136, 0.599, 14.484], [2.89, 8.125, 11.004], [4.567, 0.93, 18.135], [0.703, 6.832, 14.08], [8.521, 7.161, 14.709], [9.266, 9.927, 13.709], [10.442, 8.203, 16.308], [8.62, 5.978, 18.025], [9.668, 4.834, 13.878], [1.568, 7.013, 16.05], [4.31, 4.317, 16.222], [2.881, 2.749, 15.902], [7.332, 6.329, 16.281], [4.03, 1.098, 13.022], [10.263, 4.571, 16.383], [6.861, 9.979, 14.396], [1.921, 5.416, 12.96]]}, "structure_after_r2SCAN": {"cell_angstrom": [10.5, 10.5, 29.0], "elements": "O O O Si O Si Si Si O O O O O O Si O Si Si O O O O O O Si O Si O O Si Si Si O Si O O O Si Si O O O O O O O O Si O O O Si O Si O O O O O O Si O Si O Si O Si O Si O Si O O O O O O O Hf O O O O O O Hf Hf Hf O Hf O Hf O O Hf O O O O O O O O O O Hf O O Hf O O O O Hf O Hf Hf O O O O Hf O Hf O O Hf O O O Hf Hf O O Hf Hf Hf Hf O Hf Hf O O Hf O Sc O Sc Sc In O O O O O O Sc O In In O O O In", "tags": "10100011111111100111100011000101010111110011101110101110000000100111000011211211212212221111122212121121122211221111222221211221111121222221222111111111111111111111", "positions_angstrom": [[4.769, 7.698, 11.264], [4.009, 0.845, 5.825], [3.827, 0.972, 15.922], [4.506, 9.771, 5.94], [3.148, 3.468, 6.292], [2.521, 4.906, 6.889], [3.421, 4.98, 9.892], [9.315, 2.932, 9.272], [7.397, 1.015, 12.189], [5.047, 4.828, 13.783], [6.062, 2.292, 14.661], [9.342, 2.463, 14.856], [2.664, 6.018, 10.97], [9.332, 6.92, 12.128], [7.079, 2.396, 11.382], [4.399, 2.02, 8.185], [7.486, 9.611, 6.131], [4.88, 1.169, 9.538], [7.18, 4.386, 15.252], [3.563, 0.66, 10.344], [7.439, 8.872, 11.951], [7.993, 0.663, 5.99], [10.472, 0.589, 6.374], [8.596, 8.468, 5.717], [7.742, 10.121, 12.91], [7.216, 6.6, 10.756], [9.773, 7.464, 6.273], [3.448, 8.718, 5.228], [9.188, 4.302, 8.402], [2.917, 0.643, 11.846], [3.411, 1.947, 6.887], [4.313, 5.57, 15.036], [0.634, 7.739, 5.383], [1.389, 2.988, 10.901], [2.069, 1.305, 7.546], [2.561, 9.628, 12.24], [0.751, 4.093, 11.859], [8.291, 7.72, 11.193], [10.2, 3.811, 14.833], [8.341, 2.91, 10.544], [2.666, 6.396, 6.18], [0.243, 10.16, 8.77], [9.136, 8.474, 10.069], [2.825, 3.521, 10.289], [1.642, 1.634, 11.754], [9.349, 5.873, 6.2], [5.761, 10.268, 9.522], [9.514, 6.442, 13.637], [1.294, 8.064, 9.888], [8.902, 1.745, 8.268], [5.788, 2.187, 10.435], [9.834, 4.478, 6.914], [5.001, 5.231, 10.211], [6.291, 3.791, 13.996], [0.347, 2.705, 9.707], [1.863, 9.152, 7.069], [10.144, 7.732, 7.85], [6.03, 9.548, 5.358], [9.42, 3.087, 6.108], [0.948, 4.583, 7.062], [9.185, 1.55, 6.668], [3.348, 5.159, 8.246], [5.652, 6.72, 10.362], [7.209, 9.273, 7.694], [2.166, 7.961, 5.954], [6.847, 3.544, 12.517], [-0.018, 8.596, 9.173], [2.86, 6.062, 14.549], [1.078, 0.036, 7.43], [4.611, 9.432, 7.537], [5.838, 8.989, 8.492], [5.655, 7.423, 8.88], [0.392, 2.545, 18.001], [2.72, 0.667, 19.256], [1.441, 4.342, 23.577], [5.614, 4.308, 19.96], [3.149, 5.958, 17.913], [3.88, 0.832, 23.627], [9.599, 0.968, 18.231], [8.14, 4.323, 19.728], [1.476, 2.595, 21.621], [1.327, 3.58, 14.575], [1.44, 0.842, 23.574], [6.692, 7.836, 23.578], [0.314, 0.936, 20.026], [5.317, 4.336, 22.104], [0.069, 4.338, 22.102], [7.985, 6.085, 23.202], [0.4, 4.406, 19.869], [6.963, 2.593, 19.486], [8.003, 0.663, 19.379], [1.824, 6.144, 19.495], [5.715, 2.638, 17.909], [3.882, 4.334, 23.628], [5.317, 0.834, 22.105], [9.13, 0.837, 23.63], [7.74, 8.32, 16.985], [1.478, 9.586, 21.62], [0.334, 7.774, 19.977], [9.133, 4.336, 23.628], [0.044, 9.666, 18.22], [2.841, 8.052, 19.292], [9.448, 2.589, 21.812], [5.275, 9.519, 17.939], [8.09, 7.972, 19.578], [7.984, 9.584, 23.203], [9.454, 9.59, 21.814], [4.2, 2.584, 21.814], [6.652, 9.489, 19.492], [2.917, 4.321, 19.792], [6.727, 6.087, 21.619], [9.452, 6.087, 21.808], [5.118, 6.821, 15.696], [4.358, 4.339, 18.286], [5.57, 7.77, 19.957], [9.677, 4.356, 18.208], [7.982, 2.586, 23.205], [4.202, 9.583, 21.812], [6.728, 9.581, 21.621], [6.692, 4.338, 23.575], [1.442, 7.835, 23.571], [4.243, 7.713, 17.692], [1.478, 6.083, 21.616], [9.583, 7.78, 18.125], [0.539, 6.289, 17.916], [4.202, 6.084, 21.812], [0.066, 0.84, 22.104], [5.567, 0.843, 19.965], [2.816, 8.264, 16.52], [5.768, 5.988, 17.97], [1.539, 9.574, 19.579], [1.755, 2.584, 19.49], [9.134, 7.835, 23.624], [8.374, 2.736, 17.83], [0.069, 7.836, 22.1], [5.32, 7.834, 22.105], [2.733, 6.084, 23.2], [2.732, 2.586, 23.203], [3.882, 7.834, 23.628], [7.033, 6.106, 19.544], [2.733, 9.583, 23.202], [6.726, 2.585, 21.622], [6.689, 0.835, 23.575], [8.709, 9.218, 15.398], [8.65, 0.434, 16.508], [7.765, 2.284, 15.906], [3.024, 2.773, 17.836], [5.031, 0.578, 14.358], [2.868, 8.168, 10.988], [4.375, 0.938, 17.995], [0.569, 6.814, 14.001], [8.382, 7.158, 14.579], [9.191, 9.922, 13.596], [10.28, 8.216, 16.194], [8.433, 5.992, 17.893], [9.524, 4.828, 13.75], [1.419, 7.035, 15.922], [4.14, 4.326, 16.097], [2.763, 2.729, 15.724], [7.163, 6.346, 16.136], [3.963, 1.246, 12.947], [10.1, 4.577, 16.257], [6.788, 9.984, 14.285], [1.796, 5.437, 12.846]]}, "run_times": ["melt and quench of 2 cells with the learned potential PET-MAD, 64 runs (164 atoms): 2,557 to 7,213 s each on 4 vCPUs (AMD EPYC, Intel Xeon).", "r²SCAN relaxation, 128 runs (164 atoms): 101 to 719 s each on 16 vCPUs (AMD EPYC, Intel Xeon).", "HSE06 single point, 4 runs (164 atoms): 594 to 761 s each on 16 vCPUs (AMD EPYC, Intel Xeon)."]}